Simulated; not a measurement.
{"formula": "Cs2Fe(CO3)2", "space_group": "C2/m", "property": "Bader charges", "method": {"name": "r²SCAN+U (U = 2.5 eV on Fe), with Bader's analysis of the density", "program": "our DFT code", "known_error": "In our tests on over 100 crystals, our DFT code's and VASP's mean charges of an element differed by 0.01 e in the median, and by about 0.3 e at most, in perchlorates, where our DFT code's match a calculation with all the electrons."}, "notes": ["A Bader charge is not an oxidation state: in a salt it's usually smaller, and in an alloy it also counts how the atoms share the space.", "Our own script averages the atoms' charges, and gives any maximum of the density on a bond between two like atoms of a non-metal or metalloid to those atoms.", "The remaining notes are on the crystal's structure and ground state.", "In our tests on oxides, the gap in r²SCAN with a U missed measured ones by 0.5 eV on average, and was about as often too wide as too narrow.", "r²SCAN+U can choose the wrong magnetic order, or give one to a crystal that really has none.", "With a U, an order of the d orbitals can distort a crystal far more than it really does."], "structure": {"cell": {"a": 9.209, "b": 5.428, "c": 7.545, "beta": 115.13}, "sites": [["Cs", "4i", 0.2207, 0, 0.6478], ["Fe", "2a", 0, 0, 0], ["C", "4i", 0.3812, 0, 0.169], ["O", "4i", 0.2453, 0, 0.1838], ["O", "8j", 0.0498, 0.2936, 0.8303]], "relaxed_in": "r²SCAN+U (U = 2.5 eV on Fe)", "starting_structure": "a calculated one from the Open Quantum Materials Database"}, "values": {"mean_charges_e": {"Cs": 0.87, "Fe": 1.59, "C": 2.33, "O": -1.33}, "mean_basin_volumes_Å3": {"Cs": 31.9, "Fe": 10.1, "C": 3.4, "O": 14.8}}, "ground_state": {"method": "r²SCAN+U", "program": "our DFT code", "energy_above_hull_meV_per_atom": 47, "magnetic_order": "antiferromagnetic"}, "notes_on_the_results": {"notes": ["The remaining notes are on the crystal's structure and ground state.", "The crystal's relaxation began in space group R-3m with 11 atoms in the primitive cell, and didn't keep that symmetry."]}, "run_times": {"this_property": ["Our DFT code, r²SCAN+U single point with Bader charges (22 atoms, 120 k-points, spin-polarised): 2.0 min on 16 vCPUs (Intel Xeon)."]}}